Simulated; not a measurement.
{"formula": "Fe12As5", "space_group": "R32", "property": "orbital make-up of the electronic states", "method": {"name": "r²SCAN, with Löwdin's projections of the states", "program": "our DFT code", "known_error": "In our tests on 61 crystals, our DFT code and VASP agreed within 0.05 eV on a centre and 1 point on a share nine times in ten, but another choice of orbitals often changes a share by 10 to 60% of itself, and typically moves a centre by 0.1 eV, or by 0.3 for an early metal's d and 0.7 for a metal's p."}, "notes": ["Our DFT code projects the states on free atoms' orbitals, made orthogonal by Löwdin's method, and our own script averages over energy, so counts and shares are approximate.", "A shell's centre is the mean energy of the middle 80% of its filled states, over all its element's atoms, and its marks are the means around their 10% and 90% points. Its count includes its share of the bonds, so a formally empty shell has one too.", "Energies are from the Fermi level, and states are counted down to −12 eV, or −17 for As 4s and As 4p. A shell may have gaps between its marks, so its centre is a mean and needn't be a level. Weight in a distant band can pull a mark far out, and the centre too.", "Densities of states are of both spins, and are converged to about 5%, except beside narrow peaks and in dips. Those at the Fermi level are averaged over about 0.1 eV, so beside a steep edge they take in its tail.", "The rest of the states lies in shells that aren't named, such as most elements' outer s, or in no orbital, as between the atoms. Most metals' empty p shells aren't projected on, so their neighbours' counts and shares take in part of that weight.", "The remaining notes are on the crystal's structure and ground state.", "r²SCAN puts the magnetic metals Cr, Fe and Co too low in energy beside many of their compounds, so one that has been made can seem unstable, most of all where that element is among its competing phases.", "r²SCAN can give a metal moments that are too large, or that the real one lacks, and can choose the wrong order."], "values": {"filled_shells": {"Fe 3d": {"electrons_per_atom": 6.7, "centre_eV": -2.9, "lower_mark_eV": -5.0, "upper_mark_eV": -0.9}, "As 4s": {"electrons_per_atom": 1.7, "centre_eV": -12.55, "lower_mark_eV": -13.8, "upper_mark_eV": -7.0}, "As 4p": {"electrons_per_atom": 4.0, "centre_eV": -5.06, "lower_mark_eV": -7.3, "upper_mark_eV": -1.6}}, "states_at_the_fermi_level_per_eV_per_atom": 0.45, "mean_states_per_eV_per_atom_in_ranges_from_the_fermi_level": {"−1.5 to 0 eV": 0.73, "−0.3 to 0 eV": 0.72, "0 to 0.3 eV": 0.48, "0 to 1.5 eV": 0.85}, "shares_at_the_fermi_level_percent": {"Fe 3d": 80, "As 4p": 11, "As 4s": 1, "the rest": 7}, "states_at_the_fermi_level_per_eV_per_atom_of_its_element": {"Fe 3d": 0.51, "As 4s": 0.014, "As 4p": 0.17}}, "structure": {"cell": {"a": 6.783, "c": 16.659}, "sites": [["Fe", "3a", 0, 0, 0], ["Fe", "6c", 0, 0, 0.3851], ["Fe", "9e", 0.7621, 0, 0.5], ["Fe", "18f", 0.0175, 0.2695, 0.7541], ["As", "6c", 0, 0, 0.1415], ["As", "9d", 0.6549, 0, 0]], "relaxed_in": "r²SCAN", "starting_structure": "a measured one from the Crystallography Open Database"}, "ground_state": {"method": "r²SCAN", "program": "our DFT code", "energy_above_hull_meV_per_atom": 72, "magnetic_order": "ferrimagnetic"}, "notes_on_the_results": {"notes": ["Within 1.5 eV of the Fermi level the density of states, per eV and atom and averaged over about 0.1 eV, is highest (1.17) at +1.00 eV. Within 1.5 eV of the Fermi level it is lowest (0.42) at +0.05 eV."]}, "run_times": {"this_property": ["Our DFT code, r²SCAN single point with density of states (17 atoms, 7×7×7 k-mesh, 12×12×12 k-mesh for the density of states, spin-polarised): 3.3 min on 16 vCPUs (AMD EPYC)."]}}